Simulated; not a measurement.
{"formula": "BiTeCl", "space_group": "P6_3mc", "property": "relaxed structure and ground state", "method": {"name": "r²SCAN0", "program": "dft", "in_general": "The crystal is relaxed with density functional theory in a plane-wave PAW code, using r²SCAN0, a hybrid of r²SCAN with a quarter of exact exchange, with spin. DFT starts from a learned potential's guess (PET-MAD or PET-OMat) where that lies near the starting structure, and from the starting structure too where the guess goes far. A few collinear magnetic orders are tried wherever a moment survives, and the relaxation keeps the starting symmetry unless such an order lowers it. All this is at 0 K, for perfectly ordered crystals, without zero-point energy, spin–orbit coupling, a Hubbard U or long-range dispersion forces. Here r²SCAN relaxes each crystal first and searches its magnetic orders. r²SCAN0 then relaxes it again on a coarser k-mesh, and its energy is corrected to the usual mesh by the change that r²SCAN shows between the two. In HSE06, where we tested it, that leaves an error of about 2 meV per atom in an insulator, and up to 20 in a metal. Where both functionals give a crystal no moments and a gap of over 0.15 eV, and r²SCAN shows that the coarser mesh displaces its structure, that is corrected in the same way.", "caveats": ["Here k is in the reciprocal axes of the conventional cell. r²SCAN0 is meant for wide gaps. In our tests, those that it put under 5 eV were 0.8 eV too wide on average.", "Spin–orbit coupling, which is left out, may narrow this gap. In our tests on 266 insulators with bismuth, pooled over methods from PBE and r²SCAN to hybrids and G₀W₀, it took 0.45 eV off the gap in the median, and up to 1.7."]}, "structure": {"cell": {"a": 4.27, "c": 13.072}, "sites": [["Bi", "2b", "1/3", "2/3", 0], ["Te", "2b", "1/3", "2/3", 0.3689], ["Cl", "2a", 0, 0, 0.1263]], "relaxed_in": "r²SCAN0", "starting_structure": "a calculated one from the Materials Project", "before_relaxation": {"space_group": "P6_3mc", "cell": {"a": 4.284, "c": 13.09}, "sites": [["Bi", "2b", "1/3", "2/3", 0], ["Te", "2b", "1/3", "2/3", 0.3668], ["Cl", "2a", 0, 0, 0.126]]}}, "values": {"volume_Å3_per_atom": 34.39, "density_g_per_cm3": 5.99, "formation_energy_eV_per_atom": -0.675, "band_gap_eV": 2.7, "least_direct_gap_eV": 2.78, "magnetic_order": "none"}, "notes_on_the_results": {"notes": ["Relaxed BiTeCl: space group P6_3mc, 6 atoms in the primitive cell, 34.39 Å³ per atom, 5.99 g/cm³", "Neighbours: Bi has 3 Cl at 2.97 Å and 3 Te at 3.00 Å. Te has 3 Bi at 3.00 Å. Cl has 3 Bi at 2.97 Å.", "The strongest bonds, judged by their lengths, form layers, and the shortest contact between those is Te–Cl at 4.02 Å.", "Formation energy: −0.675 eV per atom, from rhombohedral Bi (space group R-3m), trigonal Te (space group P3_121) and Cl₂ molecules.", "Magnetism: no moments.", "r²SCAN had relaxed the crystal to 34.75 Å³ per atom.", "Band gap (r²SCAN0): 2.70 eV, indirect, from a point near k = (0.05, 0.05, 0) to Γ. At their nearest, the two edges' k-points lie 0.14 Å⁻¹ apart. The least direct gap is 2.78 eV, at Γ. Spin–orbit coupling, which is left out, may narrow this gap. In our tests on 266 insulators with bismuth, pooled over methods from PBE and r²SCAN to hybrids and G₀W₀, it took 0.45 eV off the gap in the median, and up to 1.7. On this structure r²SCAN's gap is 1.62 eV, and its least direct gap is 1.68 eV. Here k is in the reciprocal axes of the conventional cell. r²SCAN0 is meant for wide gaps. In our tests, those that it put under 5 eV were 0.8 eV too wide on average."]}, "run_times": {"this_calculation": ["r²SCAN single point, 3 runs (6 atoms): from 4 s (50 k-points) to 10 s (243 k-points) on 4 vCPUs (AMD EPYC), summing to 22 s.", "r²SCAN relaxation, 2 runs (6 atoms): 12 s (54 k-points, 7 steps) and 16 s (243 k-points, 4 steps) on 4 vCPUs (AMD EPYC).", "r²SCAN0 relaxation (6 atoms, 50 k-points, 5 steps): 49 s on 16 vCPUs (Intel Xeon).", "r²SCAN single point with band energies, 4 runs (6 atoms, 54 k-points): from 5 s (bands at 13 k-points) to 23 s (bands at 49 k-points) on 4 vCPUs (AMD EPYC), summing to 48 s.", "r²SCAN0 single point with band energies (6 atoms, 54 k-points, bands at 1 k-point): 18 s on 16 vCPUs (AMD EPYC).", "Together these used 24 vCPU-minutes."]}}